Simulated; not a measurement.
{"formula": "Ba2ScF8", "space_group": "C2/m", "property": "magnetic ordering temperature, exchange couplings and magnons", "method": {"name": "r²SCAN linear response, with a classical Monte Carlo", "program": "The DFT code and UppASD 6.0.2", "known_error": "Our tests had too few crystals with such spins to give its error."}, "notes": ["These values belong to the calculated collinear order, which may well not be the real one, and another order would have others.", "The spins are turned slightly, with all the electrons free to relax, and the energy is mapped on E = −Σ J e·e over pairs of unit vectors, so a positive J favours parallel spins.", "The response is on a k-mesh of 243 points, with 122 empty bands and a smearing of 0.05 eV.", "The Curie–Weiss temperature is much rougher than an ordering temperature, and can have the wrong sign where couplings compete.", "With the same couplings, quantum spins S would have mean-field and Curie–Weiss temperatures (S + 1)/S times as large as these classical ones.", "An element's sites are numbered as they come in the structure.", "The remaining notes are on the crystal's structure and ground state.", "Where the moments lie on non-metals, the gap in r²SCAN can be far narrower than a hybrid functional's.", "r²SCAN can choose the wrong magnetic order, or give one to a crystal that really has none."], "caution": "Some of these results are doubtful; see the notes after them.", "values": {"curie_temperature_K": null}, "structure": {"cell": {"a": 15.322, "b": 4.324, "c": 5.323, "beta": 109.93}, "sites": [["Ba", "4i", 0.3272, 0, 0.317], ["Sc", "2a", 0, 0, 0], ["F", "4i", 0.0843, 0, 0.3795], ["F", "4i", 0.1173, 0, 0.9175], ["F", "4i", 0.2773, 0, 0.7526], ["F", "4i", 0.4963, 0, 0.1748]], "relaxed_in": "r²SCAN", "starting_structure": "a calculated one from the Alexandria database"}, "ground_state": {"method": "r²SCAN", "program": "dft", "energy_above_hull_meV_per_atom": 111, "magnetic_order": "ferromagnetic", "kind_of_order_is_decided_in_this_method": false}, "notes_on_the_results": {"notes": ["None of the figures below is given as a value, since its spins lie on molecules or small clusters, whose atoms turn together, and the model takes each atom for a spin of its own.", "In this calculation it is an insulator, with a gap of 0.39 eV. That is judged on a k-mesh, between whose points so narrow a gap may close. Its spins are F4 0.50 μB, with what they induce around them.", "The chief couplings in meV, each with the first atom's number of such neighbours: F4–F4 +378.3 (1 at 1.90 Å), +0.7 (1 at 3.43 Å), +0.13 (2 at 4.32 Å), −0.40 (2 at 5.32 Å).", "All of one atom's couplings add up to: F4 +378 meV. The model fades them out between 7 and 14 Å, and each sum is of the faded ones, though the chief couplings are given whole.", "This order isn't quite stable in the model, but cooling it in UppASD finds nothing that is lower by a thousandth of its energy.", "In a classical Monte Carlo (UppASD) it is disordered even at a twenty-fifth of the 1460 K of mean field, so no ordering temperature or magnons are given. Its couplings of over a twentieth of the strongest join the spins only into small groups. The Curie–Weiss temperature is +1460 K for these classical spins.", "The remaining notes are on the crystal's structure and ground state.", "The magnetic order is undecided, since the lowest states are too close to rank with confidence.", "The gap depends on the order: in r²SCAN and on the same k-points, another state, with opposed spins and no net moment, has a gap that is 0.15 eV wider."]}, "run_times": {"this_property": ["r²SCAN single point (11 atoms, 100 k-points, spin-polarised, light settings): 11 s on 4 vCPUs (AMD EPYC).", "r²SCAN single point with exchange couplings (11 atoms, 243 k-points, spin-polarised): 2.4 min on 16 vCPUs (AMD EPYC).", "UppASD, classical Heisenberg Monte Carlo temperature scan with the model's ground state and spin waves (2 spins and 137 couplings per cell, supercells of some thousands of spins): 8 s on 16 vCPUs (AMD EPYC).", "Together these used 41 vCPU-minutes."]}}